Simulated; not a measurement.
{"formula": "Ti6ZnSb2", "space_group": "P-62m", "property": "optical response and colour of a metal", "method": {"name": "r²SCAN", "program": "dft", "known_error": "In our tests on 21 metals, its reflectance near 633 nm missed the measured one by 4 percentage points in the median, but by 19 to 28 in copper, TiN and AuAl₂, and in an earlier test by 38 in VN."}, "notes": ["The spectrum is that of independent particles, without local fields or spin–orbit coupling. The free electrons' damping isn't calculated, but taken as 0.1 eV. The transitions between bands are smeared by 0.1 eV, and their lifetimes, which would smooth peaks and dips, are left out.", "A reflectance is a flat surface's at normal incidence, and the colour is that of its mirror reflection in daylight. They and ε are means over polarisations. The film is free-standing and has that mean ε, and the sunlight is AM1.5G. The sphere is far smaller than the wavelength, and a value for a range is a mean over photon energy.", "The lowest plasmon is taken as the first energy at which ε₁ rises through zero with an ε₂ under 2, or under 5 if that zero is sharp. The strongest peak of energy loss can lie far higher. Over 8 eV ε₁ often grazes zero, so the plasmon can be many eV wide, and another zero could have counted. Its energy hasn't been tested against measurement."], "structure": {"cell": {"a": 7.164, "c": 3.636}, "sites": [["Ti", "3f", 0.3969, 0, 0], ["Ti", "3g", 0.7592, 0, 0.5], ["Zn", "1a", 0, 0, 0], ["Sb", "2d", "1/3", "2/3", 0.5]], "relaxed_in": "r²SCAN", "starting_structure": "a calculated one from the Open Quantum Materials Database"}, "values": {"unscreened_plasma_energy_of_free_electrons_eV": 2.3, "least_unscreened_plasma_energy_over_polarisations_eV": 1.37, "polarisation_of_plasmon_and_onset": "along c", "lowest_plasmon_eV": 16.97, "interband_onset_eV": null, "reflectance_percent": {"450 nm": 50, "550 nm": 48, "633 nm": 55, "650 nm": 56}, "permittivity_at_633_nm": {"ε1": -1.5, "ε2": 20}, "interband_ε2": {"0.5 eV": 49, "0.75 eV": 44, "1 eV": 33, "1.25 eV": 30, "1.5 eV": 25, "2 eV": 19, "3 eV": 14, "5 eV": 8.1}, "plasmonic_quality_−ε1/ε2_at_633_nm": 0.08, "colour_CIELAB": {"L*": 76, "a*": 4, "b*": 0, "C*": 4}, "sunlight_absorbed_by_an_opaque_piece_percent": 45, "daylight_through_a_10_nm_film_percent": 26, "width_of_hyperbolic_range_eV": 0.0, "absorption_of_a_small_sphere_in_water_um2_per_um3": {"400 to 700 nm": 15, "700 to 1350 nm": 4.7}, "mean_interband_ε2_from_800_to_2500_nm": 35}, "ground_state": {"method": "r²SCAN", "program": "dft", "energy_above_hull_meV_per_atom": 34, "magnetic_order": "none"}, "notes_on_the_results": {"notes": ["The free electrons' plasma energy is 2.30 eV (1.4 across c and 3.5 along c). The plasmon is given for light polarised along c, where the crystal conducts best. That polarisation's ε₁ first rises through zero at 0.63 eV, but with an ε₂ of 25 that is too damped to count as a plasmon. The lowest zero that is sharp, or has little loss, is the plasmon at 16.97 eV.", "Up to 8 eV, the mean ε₂ of the transitions between bands has a local peak of 9.5 at 6.6 eV. For light polarised along c, the ε₂ of the transitions between bands is already over 1 at 0.3 eV, the lowest energy that is looked at, so no onset is given. A clear window, in which it stays under 1 just above the plasmon, is looked for only where the plasmon lies under 5 eV.", "At 633 nm, by axis, ε is −3.2 + 21i across c and 1.8 + 19i along c. Depending on the polarisation, it reflects 57% across c and 51% along c, a contrast of 6 points.", "The absorption of a small sphere of it in water has no strong, clear peak between 0.5 and 5 eV, but rises to 51 μm² per μm³ by 5 eV. The sphere's plasmon needs ε₁ near −3.5 and a small ε₂.", "From 4.11 eV to 4.67 eV, ε₁ is negative for one polarisation and positive for another, and that is the widest of several such stretches. But to count as hyperbolic it has to be larger in size than ε₂ in both, and no such range is 0.05 eV wide. Within that stretch it comes nearest at 4.28 eV, where ε is −0.86 + 8.8i across c and 1.1 + 8.4i along c."]}, "run_times": {"this_property": ["r²SCAN single point with independent-particle optics (9 atoms, 432 k-points, 136 bands, k·p interpolation between the k-points): 99 s on 4 vCPUs (AMD EPYC)."]}}